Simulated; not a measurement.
{"formula": "Ce2Zn5Pb", "space_group": "Cmcm", "property": "a calculation that gave no result", "of": {"calculation": "small strains"}, "method": {"name": "small strains, for the crystal as relaxed in r²SCAN", "program": "The DFT code for the ground state"}, "notes": ["The remaining notes are on the crystal's structure and ground state.", "r²SCAN leaves the 4f electron of trivalent Ce at the Fermi level, which can make an insulator a metal. A partly filled 4f shell has several states in r²SCAN, and a calculation can end in one that is up to 0.1 eV per atom above the lowest.", "r²SCAN can give a metal moments that are too large, or that the real one lacks, and can choose the wrong order."], "caution": "The crystal's structure or ground state is in some doubt; see the notes after the results.", "structure": {"cell": {"a": 4.502, "b": 16.647, "c": 9.09}, "sites": [["Ce", "4a", 0, 0, 0], ["Ce", "4c", 0, 0.2062, 0.25], ["Zn", "4c", 0, 0.3921, 0.25], ["Zn", "8f", 0, 0.1857, 0.6102], ["Zn", "8f", 0, 0.3397, 0.5129], ["Pb", "4c", 0, 0.5556, 0.25]], "relaxed_in": "r²SCAN", "starting_structure": "a measured one from the Crystallography Open Database"}, "ground_state": {"method": "r²SCAN", "program": "dft", "energy_above_hull_meV_per_atom": 0, "magnetic_order": "ferromagnetic", "kind_of_order_is_decided_in_this_method": false}, "notes_on_the_results": {"notes": ["A strained cell's electrons did not reach self-consistency.", "The remaining notes are on the crystal's structure and ground state.", "The magnetic order is undecided, since the lowest states are too close to rank with confidence."]}, "run_times": {"this_calculation": ["r²SCAN relaxation in a fixed cell for the elastic constants, with its SCF unconverged, 8 runs (16 atoms, 1,183 k-points, spin-polarised): 22 to 65 min each on 16 vCPUs (AMD EPYC), summing to 5.2 h.", "r²SCAN relaxation in a fixed cell for the elastic constants (16 atoms, 1,183 k-points, spin-polarised, 4 steps): 72 min on 16 vCPUs (AMD EPYC).", "Together these used 103 vCPU-hours."]}}